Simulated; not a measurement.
{"formula": "ZrAgZnSn", "space_group": "Pmmm", "property": "relaxed structure and formation energy", "method": {"name": "r²SCAN", "program": "dft", "known_error": "On alloys and other crystals with few anions or none in our tests, it missed measured formation enthalpies by 0.05 eV per atom and volumes by 1.5% on average. Its competing phases and elements may have used any of our builds. Put on one zero, their energies agreed within 0.13 meV per atom in nine of ten, but about one magnetic run in fifty ended in another state."}, "notes": ["A learned potential took the relaxation's first steps, and DFT finished it. No distortion of lower symmetry was looked for, except any that an order of spins or orbitals brings, so the crystal may be unstable against one.", "The values with spin–orbit coupling rest on a further run, with no atom moved. All the others leave it out.", "The hull is built from a list of measured and predicted phases of these elements, in the same method. Most of those were relaxed by a learned potential and then loosely by DFT, which in a few left the potential's cell as it was.", "In our tests the cohesive energies of 22 transition metals missed by 0.4 eV per atom on average, and a compound carries its elements' errors in proportion.", "The states at the Fermi level are averaged over about 0.1 eV.", "Our list of phases has no other structure of this formula, so none was compared.", "r²SCAN puts grey tin, the reference for Sn, about 0.1 eV per atom too far below white tin, the metal (against the real difference in Mehl et al., arXiv:2010.07168). So a metal's formation energy can be about 0.1 eV too high for each Sn atom, as our fit to measured intermetallics also finds, with a wide scatter. That changes its energy above the hull only where elemental Sn is a competing phase."], "values": {"formation_energy_eV_per_atom": -0.285, "energy_above_hull_meV_per_atom": 40, "cohesive_energy_eV_per_atom": 3.61, "band_gap_eV": 0.0, "states_at_fermi_level_per_eV_per_atom": 0.33, "unenhanced_sommerfeld_coefficient_mJ_per_K2_per_mol_of_atoms": 0.77, "density_g_per_cm3": 8.34, "volume_Å3_per_atom": 19.08, "magnetic_order": "none", "formation_energy_with_spin_orbit_eV_per_atom": -0.285, "band_gap_with_spin_orbit_eV": 0.0, "states_at_fermi_level_with_spin_orbit_per_eV_per_atom": 0.33, "dimensions_of_bonding": 3, "is_polar": false, "nearest_neighbours_Å": {"Ag–Zn": 2.95, "Zr–Sn": 2.95}, "neighbours": {"Zr": "4 Sn at 2.95 Å, 4 Zn at 3.01 Å and 4 Ag at 3.05 Å [cuboctahedron]", "Ag": "4 Zn at 2.95 Å, 4 Sn at 3.01 Å and 4 Zr at 3.05 Å [cuboctahedron]", "Zn": "4 Ag at 2.95 Å, 4 Zr at 3.01 Å and 4 Sn at 3.05 Å [cuboctahedron]", "Sn": "4 Zr at 2.95 Å, 4 Ag at 3.01 Å and 4 Zn at 3.05 Å [cuboctahedron]"}, "lowest_mixture_of_other_formulas": [{"formula": "Ag2Zn", "space_group": "P-62m", "share_of_atoms": 0.375, "formation_energy_eV_per_atom": -0.038, "structure_is_from": "Alexandria"}, {"formula": "Zr5Sn4", "space_group": "P6_3/mcm", "share_of_atoms": 0.281, "formation_energy_eV_per_atom": -0.65, "structure_is_from": "the Materials Project"}, {"formula": "ZrZn2Sn", "space_group": "P4/mmm", "share_of_atoms": 0.25, "formation_energy_eV_per_atom": -0.349, "structure_is_from": "Alexandria"}, {"formula": "ZrSn2", "space_group": "Fddd", "share_of_atoms": 0.094, "formation_energy_eV_per_atom": -0.434, "structure_is_from": "the Materials Project"}], "energy_above_that_mixture_meV_per_atom": 40}, "structure": {"cell": {"a": 4.115, "b": 4.227, "c": 4.387}, "sites": [["Zr", "1a", 0, 0, 0], ["Ag", "1g", 0, 0.5, 0.5], ["Zn", "1d", 0.5, 0, 0.5], ["Sn", "1f", 0.5, 0.5, 0]], "relaxed_in": "r²SCAN", "before_relaxation": {"source": "a calculated one from the Alexandria database", "space_group": "Pmmm", "cell": {"a": 4.137, "b": 4.262, "c": 4.421}, "sites": [["Zr", "1a", 0, 0, 0], ["Ag", "1g", 0, 0.5, 0.5], ["Zn", "1d", 0.5, 0, 0.5], ["Sn", "1f", 0.5, 0.5, 0]]}}, "notes_on_the_results": {"notes": ["The formation energy is relative to ω-Zr (lower in r²SCAN than its usual form), fcc Ag, hcp Zn and grey Sn.", "No lower state came from starting with parallel or opposed spins."]}, "run_times": {"relaxation_and_ground_state": ["The learned potential PET-MAD, first guess at the structure, which DFT may not use (4 atoms): 15 s on 4 vCPUs (AMD EPYC).", "r²SCAN single point, 10 runs: from 8 s (4 atoms, 128 k-points, spin-polarised) to 18 s (8 atoms, 200 k-points, spin-polarised, light settings) on 4 vCPUs (AMD EPYC), summing to 2.0 min.", "r²SCAN relaxation (4 atoms, 490 k-points, 5 steps): 14 s on 4 vCPUs (AMD EPYC).", "r²SCAN relaxation (4 atoms, 2,662 k-points, 5 steps): 17 s on 16 vCPUs (AMD EPYC).", "r²SCAN single point with band energies (4 atoms, 588 k-points, bands at 452 k-points): 14 s on 4 vCPUs (AMD EPYC).", "r²SCAN single point with density of states (4 atoms, 2,000 k-points): 25 s on 4 vCPUs (AMD EPYC).", "r²SCAN+SOC single point with density of states (4 atoms, 2,000 k-points): 21 s on 16 vCPUs (AMD EPYC).", "Together these used 23 vCPU-minutes."]}}